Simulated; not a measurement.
{"formula": "C8H11N4NaO8", "space_group": "P-1", "property": "band gap under pressure", "method": {"name": "r²SCAN+rVV10, from cells of slightly less and more volume with the shape and atoms relaxed, at 0 K", "program": "dft", "known_error": "In our tests of r²SCAN on nine mostly stiff crystals without moments, the gap's dE/d ln V was on average 1.0 eV from the measured one and its dE/dP 7 meV per GPa, though a soft crystal's error per GPa can be many times that."}, "notes": ["Its molecules, chains or layers are only weakly bound to one another, so the modulus, and any slope per GPa, is rough.", "The remaining notes are on the crystal's structure and ground state.", "The gap in r²SCAN+rVV10 is typically 20 to 30% too narrow, by our tests."], "structure": {"cell": {"a": 6.199, "b": 9.848, "c": 10.273, "alpha": 69.93, "beta": 80.61, "gamma": 80.77}, "sites": [["Na", "2i", 0.1722, 0.3441, 0.0928], ["C", "2i", 0.1961, 0.1296, 0.8928], ["C", "2i", 0.2325, 0.697, 0.4566], ["C", "2i", 0.2343, 0.5458, 0.5192], ["C", "2i", 0.2728, 0.7575, 0.3116], ["C", "2i", 0.2857, 0.0984, 0.665], ["C", "2i", 0.3107, 0.516, 0.2898], ["C", "2i", 0.3252, 0.9379, 0.7338], ["C", "2i", 0.3541, 0.8897, 0.8845], ["O", "2i", 0.1242, 0.1375, 0.3027], ["O", "2i", 0.1195, 0.2083, 0.9622], ["O", "2i", 0.1953, 0.5513, 0.8815], ["O", "2i", 0.2028, 0.4773, 0.6484], ["O", "2i", 0.2782, 0.8919, 0.2422], ["O", "2i", 0.3066, 0.1544, 0.5374], ["O", "2i", 0.3441, 0.4362, 0.2169], ["O", "2i", 0.441, 0.7683, 0.9461], ["N", "2i", 0.2169, 0.1815, 0.7493], ["N", "2i", 0.2696, 0.9854, 0.9546], ["N", "2i", 0.2741, 0.4628, 0.4311], ["N", "2i", 0.3101, 0.6629, 0.2347], ["H", "2i", 0.1723, 0.1412, 0.3864], ["H", "2i", 0.1842, 0.0413, 0.2954], ["H", "2i", 0.2019, 0.5289, 0.7947], ["H", "2i", 0.1948, 0.2953, 0.7054], ["H", "2i", 0.1776, 0.8921, 0.7259], ["H", "2i", 0.2022, 0.7661, 0.5212], ["H", "2i", 0.2723, 0.9509, 0.0626], ["H", "2i", 0.2792, 0.3518, 0.4731], ["H", "2i", 0.335, 0.5873, 0.8739], ["H", "2i", 0.3505, 0.7031, 0.1287], ["H", "2i", 0.4625, 0.8908, 0.6761]], "relaxed_in": "r²SCAN+rVV10", "starting_structure": "a measured one from the Crystallography Open Database"}, "values": {"gap_slope_with_pressure_meV_per_GPa": 51.2, "gap_slope_with_log_volume_eV": -1.16, "least_direct_gap_slope_with_log_volume_eV": -1.28, "hydrostatic_bulk_modulus_GPa": 22.7}, "ground_state": {"method": "r²SCAN+rVV10", "program": "dft", "energy_above_hull_meV_per_atom": 78, "band_gap_eV": 3.03, "magnetic_order": "none"}, "notes_on_the_results": {"notes": ["With 2% less and more volume (steps of 0.02 in ln V), and the shape and atoms relaxed, the pressure changes by +0.48 and −0.42 GPa, which is a bulk modulus of 22.7 GPa. Each 1% of volume changes a by 0.46%, b by 0.43% and c by 0.13%, and the angles too.", "The r²SCAN+rVV10 gap changes by +21 meV when squeezed and by −25 meV when stretched, so dE/d ln V is −1.16 eV and dE/dP is 51.2 meV per GPa.", "The least direct gap changes by +25 meV when squeezed and by −27 meV when stretched, so its dE/d ln V is −1.28 eV and its dE/dP is 56.4 meV per GPa.", "The remaining notes are on the crystal's structure and ground state.", "Its volume ends 5% smaller than in the measured structure from which it began. The calculation leaves out thermal and zero-point expansion."]}, "run_times": {"this_property": ["r²SCAN+rVV10 relaxation in a fixed cell, 11 runs (64 atoms, 72 k-points): from 32 s (5 steps) to 2.5 min (8 steps) on 16 vCPUs, summing to 14 min.", "r²SCAN+rVV10 single point with band energies, 3 runs (64 atoms, 24 k-points, bands at 51 k-points): 28 to 34 s each on 16 vCPUs (Intel Xeon), summing to 91 s.", "Together these used 4.0 vCPU-hours."]}}